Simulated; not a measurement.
{"molecule": "HfOCl", "what": "The cross section and rate for the ionisation of chlorooxohafnium by electrons, with its polarisability, in the gas", "formula": "ClHfO", "about": "Each species is calculated as one molecule in vacuum, in its lowest form found. Molecules are chosen to fill series, and some have never been made.", "series": ["The ions of MOCl, in the gas", "The ions of Hf(O)X, in the gas", "The ions of HfOClₙ, in the gas"], "method": {"structure": "The lowest form found of the neutral, a doublet, from starts that the learned potential OrbMol-v2 proposed. It was relaxed in ωB97X-D3(BJ), in PySCF.", "cross_section": "The binary-encounter-Bethe (BEB) model of Kim and Rudd (Phys. Rev. A 50, 3954), a formula with no fitted constant, on the binding and kinetic energies of Hartree–Fock orbitals from PySCF 2.15.1. Those are in def2-TZVP. The level with the largest share (98%) of the orbital that ωB97X-D3(BJ)'s ion lacks is moved to ωB97M-V's vertical ionisation energy, as is any that lies above that, and the others keep Hartree–Fock's energies, which are often too deep. The rates depend strongly on those levels, so they're rougher than the peak. It's the total over all the ions that a collision gives, but leaves out excitation followed by autoionisation. Orbitals of like energies are listed together. Atoms beyond Ne have that basis uncontracted, and SBKJC core potentials, after Huo and Kim (Chem. Phys. Lett. 319, 576). Ionisation from those cores is left out.", "on_G₀W₀'s_levels": "The same sum, on ωB97X-D3(BJ)'s orbitals in that basis, with their binding energies from PySCF's G₀W₀ (density-fitted, by analytic continuation), and with no level moved. Each estimates a band of the photoelectron spectrum, without spin–orbit coupling, though beyond about 20 eV a real band often breaks up into satellites. Levels that DFT puts deeper than 40 eV only keep DFT's energies, and are marked so. A level's make-up is Löwdin's, in the free atoms' orbitals. Each spin has levels of its own, which only roughly stand for the ion's multiplets.", "dipole_and_polarisability": "ωB97M-V without its VV10 term, in PySCF, with all electrons in x2c-TZVPPall and diffuse functions. The polarisability is the electronic part alone, from the dipole in small static fields."}, "checks_against_measurements": ["On 1 measured peak cross section of a transition metal's compound, BEB on Hartree–Fock's levels is off by 0.30 Å² (2.0%), but that is too few to judge. BEB on G₀W₀'s levels is off by 9.7%.", "The rates, and the cross sections away from the peak, aren't checked.", "On 23 measured first photoelectron bands of transition metals' compounds (mostly closed shells), G₀W₀ is off by a mean of 0.25 eV (2.6%) and at most 0.7 eV, which passes the limit of 5% that was set beforehand. Their deeper levels aren't checked.", "On 16 measured polarisabilities (of hydrides, halides, three metallocenes and OsO4), ωB97M-V is off by a mean of 0.31 Å³ (3.6%), which passes the limit of 6% that was set beforehand, as do its trends. It had no case like this one, so this counts as unchecked."], "vertical_ionisation_energy_eV": {"ωB97M-V": 7.77, "PBE0-D3(BJ)": 7.85, "r²SCAN-D4": 7.85, "B2GP-PLYP-D3(BJ)": 7.74, "CCSD(T)": 7.7}, "Hartree–Fock_orbitals_[binding_eV,kinetic_eV,electrons]": [[8.1, 14.7, 1, "moved to the ionisation energy"], [12.2, 41.1, 2], [12.4, 47.8, 1], [12.9, 23.7, 1], [12.9, 37.3, 2], [12.9, 48.3, 2], [13.5, 42.1, 1], [13.5, 46.4, 1], [14.2, 28.6, 2], [29.0, 16.2, 2], [31.6, 80.2, 2], [46.1, 43.6, 4], [47.1, 43.1, 2], [82.8, 33.0, 2], [558.3, 794.6, 2]], "BEB_cross_section_Å²": {"8 eV": 0.0426, "10 eV": 0.421, "12 eV": 0.751, "15 eV": 1.88, "20 eV": 4.03, "30 eV": 6.56, "50 eV": 8.46, "70 eV": 8.87, "100 eV": 8.61, "200 eV": 6.86, "500 eV": 4.06, "1000 eV": 2.47}, "its_peak": {"eV": 72, "Å²": 8.87}, "BEB_rate_coefficient_for_Maxwellian_electrons_m³_per_s": {"kT = 2 eV": {"value": 4.9e-16, "with_the_methods'_highest_and_lowest_ionisation_energies": [4.6e-16, 5e-16]}, "kT = 3 eV": {"value": 2.9e-15, "with_the_methods'_highest_and_lowest_ionisation_energies": [2.8e-15, 3e-15]}, "kT = 5 eV": {"value": 1.5e-14, "with_the_methods'_highest_and_lowest_ionisation_energies": [1.5e-14, 1.6e-14]}, "kT = 10 eV": {"value": 7e-14, "with_the_methods'_highest_and_lowest_ionisation_energies": [6.9e-14, 7e-14]}}, "on_G₀W₀'s_levels": {"G₀W₀_levels_[binding_eV,kinetic_eV,electrons,make-up]": [[7.9, 16.9, 1, "63% Hf 6s, 23% Hf 5d"], [11.1, 47.0, 2, "53% O 2p, 40% Cl 3p"], [11.5, 49.8, 2, "70% O 2p"], [11.5, 58.1, 2, "76% O 2p"], [12.1, 25.3, 2, "80% Cl 3p"], [12.3, 32.2, 2, "61% Cl 3p, 21% O 2p"], [13.1, 27.3, 2, "76% Cl 3p"], [24.4, 16.9, 2, "89% Cl 3s"], [26.5, 81.3, 2, "79% O 2s"], [42.0, 43.2, 6, "97% Hf 5p", "DFT's"], [74.0, 33.5, 2, "98% Hf 5s", "DFT's"], [522.0, 793.9, 2, "100% O 1s", "DFT's"]], "BEB_cross_section_Å²": {"8 eV": 0.0113, "10 eV": 0.348, "12 eV": 0.784, "15 eV": 2.42, "20 eV": 4.81, "30 eV": 7.62, "50 eV": 9.7, "70 eV": 10.1, "100 eV": 9.72, "200 eV": 7.68, "500 eV": 4.51, "1000 eV": 2.73}, "its_peak": {"eV": 70, "Å²": 10.1}, "BEB_rate_coefficient_for_Maxwellian_electrons_m³_per_s": {"kT = 2 eV": 5.1e-16, "kT = 3 eV": 3.3e-15, "kT = 5 eV": 1.8e-14, "kT = 10 eV": 8.1e-14}, "agreement": "Its first level, at 7.93 eV, is 2% above ωB97M-V's vertical ionisation energy. Its peak is 14% above that on Hartree–Fock's levels, and its rate at kT = 3 eV is 14% above theirs."}, "in_ωB97M-V": {"dipole_moment_D": 4.43, "mean_polarisability_Å³": 12.4}, "atoms_in_ωB97X-D3(BJ)_Å": "Hf 0.000 0.000 0.000; O -0.178 -1.712 0.225; Cl 1.892 0.886 1.086", "run_times": ["ωB97X-D3(BJ) relaxations of a neutral species, with its vibrations, and its single points in four functionals and with spin–orbit coupling, and its ions at that structure, its Hartree–Fock orbitals and its dipole in small fields, in PySCF (3 atoms): 310 s on 4 vCPUs (AMD EPYC).", "ωB97X-D3(BJ) single points of a neutral and its cation, with the neutral's Hartree–Fock orbitals and G0W0 levels, in PySCF (3 atoms): 24 s on 4 vCPUs (AMD EPYC)."]}